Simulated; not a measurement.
{"formula": "GdOs2B2", "space_group": "Fddd", "property": "Mössbauer parameters", "of": {"nucleus": "155Gd"}, "method": {"name": "r²SCAN", "program": "dft", "known_error": "In our tests its isomer shifts missed 17 measured ones by 0.02 mm/s on average, of a range of 0.7."}, "notes": ["The parameters are for atoms at rest. Velocities are for the γ ray of 86.5 keV. The coupling is eQVzz, for the ground level's tabulated quadrupole moment Q of +1270 mb (Stone, IAEA, INDC(NDS)-0833, 2021).", "The isomer shift is against a source in SmPd₃, from the density at the nucleus by a straight line that is fitted to the measured shifts of 17 sites. Thirteen of those sites are in closely related silicides, and none is in an oxide. In our tests on three metals, Vzz was 0.4 to 1.6 times the measured one.", "Spin–orbit coupling is left out, which can move the gradients at and beside Gd and Os. In our tests it moved some heavy elements' by next to nothing, and Bi's in Bi₂Se₃ by over half.", "The gradients are those of the magnetic state, whose order, uneven filling of the orbitals or slight distortion can give a site a gradient or an asymmetry that the structure's symmetry forbids.", "The remaining notes are on the crystal's structure and ground state.", "r²SCAN can choose the wrong magnetic order in a metal."], "caution": "The crystal's structure or ground state is in some doubt; see the notes after the results.", "structure": {"origin_choice": 2, "cell": {"a": 6.674, "b": 8.958, "c": 9.835}, "sites": [["Gd", "8a", 0.125, 0.125, 0.125], ["Os", "16g", 0.125, 0.125, 0.4867], ["B", "16f", 0.125, 0.4359, 0.125]], "relaxed_in": "r²SCAN", "starting_structure": "a calculated one from the Materials Project"}, "values": {"sites": {"Gd": {"isomer_shift_mm_per_s": 0.46, "quadrupole_coupling_mm_per_s": -5.6, "Vzz_1e21_V_per_m2": -12.7, "asymmetry": 0.57, "Vzz_axis": "along b (towards a neighbouring B)"}}}, "ground_state": {"method": "r²SCAN", "program": "dft", "energy_above_hull_meV_per_atom": 0, "magnetic_order": "ferromagnetic", "kind_of_order_is_decided_in_this_method": false}, "notes_on_the_results": {"notes": ["No hyperfine field is given, since in our tests at Eu and Gd its contact part was 3 to 8 times the whole measured field.", "The remaining notes are on the crystal's structure and ground state.", "The magnetic order is undecided, since the lowest states are too close to rank with confidence."]}, "run_times": {"this_property": ["r²SCAN single point with electric field gradients, 2 runs (10 atoms, spin-polarised): 52 s (1,372 k-points) and 1.7 min (2,835 k-points) on 16 vCPUs (AMD EPYC)."]}}